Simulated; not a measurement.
{"material": "amorphous Al₀.₉Ta₀.₁O₁.₆ on InP", "family": "amorphous insulators on silicon, germanium and other cubic channels", "design": {"channel": "InP", "host": "Al", "guest": "Ta", "share": 0.1, "nitrogen": 0}, "what": "one periodic stack of amorphous Al₀.₉Ta₀.₁O₁.₆ and InP(001), with two interfaces", "formula": "Al58In48Ta6O114P40", "method": "A stack is periodic, with two abrupt interfaces on InP(001), and has no native oxide, interlayer, hydrogen or fixed charge. Both of the channel's faces end in In. The insulator has just enough extra anions to take the electrons of the faces' cut bonds. The insulator was melted and quenched between the faces by the learned potential PET-MAD, with every mass set to 25 u, under restraints that keep the channel whole, its back bonds free of anions, the anions apart and the film unpolarised. Then r²SCAN relaxed it for up to about eight steps at one k-point, with the channel's inner planes held, and lined up the two sides by the potentials at their atoms. The insulator's edges are medians over 6 cells of the glass alone, which PET-MAD quenched and r²SCAN relaxed. They are from PBE0 with 1/ε∞ of exact exchange, in one snapshot of PET-MAD's zero-point and 300 K vibrations. The channel's edges are HSE06's at r²SCAN's lattice, with the valence edge raised as spin–orbit coupling raises r²SCAN's. The code is our DFT code, but for the channel's lattice and spin–orbit shift and the glass's ε∞, which are VASP's.", "check_against_measurements": {"summary": "This method failed its check, against internal photoemission from one group on 12 channels and photoemission from seven groups on silicon. Between channels, a change in the insulator's conduction edge over the channel's valence edge was 0.68 eV off (root mean square), where 0.5 was allowed and predicting no change gives 0.70. A change of insulator was 0.69 eV off for electrons, against 0.64, and 0.87 for holes, against 0.92. Without silica, both were about twice as far off as predicting no change. Against internal photoemission, the conduction edges of insulators other than silica lay 0.5 eV too low on silicon, on average, and 0.5 eV too high on germanium. Barriers for holes were 0.7 eV too high on average, and Al₂O₃'s and HfO₂'s on silicon 0.9 to 2.3 eV too high. Nine of the alloy channels weren't compared, SiGe among them. The channel's gap, which the barrier for electrons subtracts, is unchecked, as are the density, the permittivity and the bonds.", "properties": {}}, "caveats": ["The potential feels no long-range field, and it sets where the ions near the interface end up, and so the interface's dipole. Melting eight pairs again in r²SCAN moved their mean barriers by up to 0.7 eV, and the standard errors leave that out.", "A stack has a gap if r²SCAN gives it over 0.3 eV at its one k-point. The others are averaged in, and the mean is unsound if they are the majority.", "By our own rule, a cell is partly crystallised if its cations' strongest Bragg peak is over half a perfect crystal's. Glassy ones have 0.15 to 0.4 of it, and some lie between.", "The hybrid's gaps of these glasses can miss those of real films by about 2 eV either way. Silica's is 9.9 eV against a measured 8.9 (Afanas'ev and Stesmans, 2000)."], "against_photoemission": "This very pair wasn't compared. In the check's Al₂O₃ on InP, the insulator's conduction edge over the channel's valence edge is within 0.1 eV of one group's measured value, and the barrier for holes is 1.08 eV above what follows from that group's gap of the insulator. This design may miss by another amount.", "this_stack": {"electron_barrier_ev": 2.481, "hole_barrier_ev": 3.345, "r2scan_gap_at_one_k_point_ev": 1.635}, "mean_of_all_stacks": {"electron_barrier_ev": 2.819, "hole_barrier_ev": 3.008, "percent_with_a_gap": 100.0}, "partly_crystallised": false, "strongest_bragg_peak_of_the_cations": 0.201, "mean_atom_of_the_channel_faces": {"bonds_to_insulator_anions": 2.562, "bonds_to_insulator_cations": 0.438, "bonds_along_the_face": 0.0, "share_with_under_four_bonds": 0.0}, "largest_force_left_ev_angstrom": 0.305, "quench_ps": 13.8, "structure_from_learned_potential": {"lattice_angstrom": [[11.81, 0.0, 0.0], [0.0, 11.81, 0.0], [0.0, 0.0, 32.055]], "sites_fractional": [["In", 0.041, 0.0551, 0.4695], ["In", 0.2435, 0.2673, 0.4569], ["In", 0.0415, 0.5397, 0.4624], ["In", 0.2662, 0.7548, 0.4509], ["In", 0.481, 0.0067, 0.4708], ["In", 0.7244, 0.2543, 0.4583], ["In", 0.5022, 0.5046, 0.458], ["In", 0.739, 0.7384, 0.4603], ["P", 0.1223, 0.3886, 0.4106], ["P", 0.3684, 0.12, 0.4155], ["P", 0.1205, 0.8885, 0.4203], ["P", 0.3826, 0.6245, 0.4074], ["P", 0.6242, 0.3831, 0.4087], ["P", 0.8809, 0.1339, 0.4212], ["P", 0.6282, 0.8926, 0.4206], ["P", 0.8835, 0.6305, 0.4172], ["In", 0.9988, 0.2535, 0.3689], ["In", 0.2494, 0.9987, 0.3687], ["In", 0.002, 0.7578, 0.3697], ["In", 0.2541, 0.5011, 0.3656], ["In", 0.4955, 0.2472, 0.3699], ["In", 0.7558, 0.0048, 0.3711], ["In", 0.5107, 0.7622, 0.3697], ["In", 0.7579, 0.5056, 0.3682], ["P", 0.125, 0.125, 0.3224], ["P", 0.375, 0.375, 0.3224], ["P", 0.125, 0.625, 0.3224], ["P", 0.375, 0.875, 0.3224], ["P", 0.625, 0.125, 0.3224], ["P", 0.875, 0.375, 0.3224], ["P", 0.625, 0.625, 0.3224], ["P", 0.875, 0.875, 0.3224], ["In", 0.0, 0.0, 0.2763], ["In", 0.25, 0.25, 0.2763], ["In", 0.0, 0.5, 0.2763], ["In", 0.25, 0.75, 0.2763], ["In", 0.5, 0.0, 0.2763], ["In", 0.75, 0.25, 0.2763], ["In", 0.5, 0.5, 0.2763], ["In", 0.75, 0.75, 0.2763], ["P", 0.125, 0.375, 0.2303], ["P", 0.375, 0.125, 0.2303], ["P", 0.125, 0.875, 0.2303], ["P", 0.375, 0.625, 0.2303], ["P", 0.625, 0.375, 0.2303], ["P", 0.875, 0.125, 0.2303], ["P", 0.625, 0.875, 0.2303], ["P", 0.875, 0.625, 0.2303], ["In", 0.0, 0.25, 0.1842], ["In", 0.25, 0.0, 0.1842], ["In", 0.0, 0.75, 0.1842], ["In", 0.25, 0.5, 0.1842], ["In", 0.5, 0.25, 0.1842], ["In", 0.75, 0.0, 0.1842], ["In", 0.5, 0.75, 0.1842], ["In", 0.75, 0.5, 0.1842], ["P", 0.125, 0.125, 0.1382], ["P", 0.375, 0.375, 0.1382], ["P", 0.125, 0.625, 0.1382], ["P", 0.375, 0.875, 0.1382], ["P", 0.625, 0.125, 0.1382], ["P", 0.875, 0.375, 0.1382], ["P", 0.625, 0.625, 0.1382], ["P", 0.875, 0.875, 0.1382], ["In", 0.0058, 0.9944, 0.0941], ["In", 0.26, 0.2431, 0.0907], ["In", 0.0116, 0.4957, 0.0905], ["In", 0.2578, 0.7406, 0.0927], ["In", 0.502, 0.9998, 0.0915], ["In", 0.7494, 0.2492, 0.0942], ["In", 0.5068, 0.4927, 0.0937], ["In", 0.7576, 0.7519, 0.0907], ["P", 0.1366, 0.3684, 0.0428], ["P", 0.4059, 0.1433, 0.0461], ["P", 0.1395, 0.8774, 0.0507], ["P", 0.3861, 0.6127, 0.0478], ["P", 0.6352, 0.3772, 0.0452], ["P", 0.8797, 0.1247, 0.0527], ["P", 0.6412, 0.8851, 0.0443], ["P", 0.9058, 0.6461, 0.0448], ["In", 0.9925, 0.2452, 0.0037], ["In", 0.2757, 0.0059, 0.0125], ["In", 0.0542, 0.7522, 0.9954], ["In", 0.2822, 0.4778, 0.9978], ["In", 0.5635, 0.2832, 0.9787], ["In", 0.7544, 0.0328, 0.9996], ["In", 0.5063, 0.7518, 0.0087], ["In", 0.7903, 0.4943, 0.0141], ["O", 0.329, 0.0557, 0.9484], ["Al", 0.5268, 0.4975, 0.8513], ["Al", 0.9212, 0.2981, 0.8517], ["O", 0.1878, 0.129, 0.4966], ["Al", 0.6747, 0.0667, 0.6099], ["O", 0.1863, 0.8867, 0.8527], ["O", 0.9843, 0.5171, 0.9127], ["Al", 0.4585, 0.8594, 0.6696], ["Al", 0.6889, 0.8624, 0.792], ["O", 0.9958, 0.4412, 0.7376], ["O", 0.8554, 0.8842, 0.5881], ["Al", 0.1509, 0.4153, 0.824], ["Al", 0.3739, 0.7061, 0.6061], ["Al", 0.9119, 0.8675, 0.5387], ["O", 0.4679, 0.593, 0.5926], ["O", 0.8388, 0.4763, 0.6721], ["O", 0.6193, 0.3808, 0.8398], ["O", 0.4595, 0.3402, 0.75], ["O", 0.5978, 0.3936, 0.9268], ["Al", 0.4475, 0.4903, 0.5512], ["Al", 0.1736, 0.1996, 0.8706], ["O", 0.0138, 0.4915, 0.8265], ["O", 0.3983, 0.5913, 0.7397], ["O", 0.0383, 0.0319, 0.8045], ["O", 0.0738, 0.2887, 0.8449], ["O", 0.4567, 0.7077, 0.6684], ["Al", 0.4071, 0.0946, 0.8279], ["Al", 0.3936, 0.9717, 0.7474], ["Al", 0.9173, 0.4801, 0.7857], ["O", 0.4543, 0.8336, 0.7461], ["Al", 0.6262, 0.5398, 0.9316], ["O", 0.3966, 0.9849, 0.6906], ["O", 0.6069, 0.8668, 0.6753], ["O", 0.6262, 0.55, 0.6475], ["O", 0.186, 0.9852, 0.5667], ["Al", 0.8761, 0.4414, 0.9323], ["O", 0.3708, 0.3216, 0.9781], ["Al", 0.5793, 0.009, 0.8759], ["O", 0.9876, 0.1068, 0.6049], ["Al", 0.1818, 0.0007, 0.8149], ["O", 0.5391, 0.4173, 0.5171], ["O", 0.8473, 0.6157, 0.7861], ["O", 0.1072, 0.071, 0.9865], ["Al", 0.0599, 0.5783, 0.8731], ["O", 0.5432, 0.8983, 0.9169], ["O", 0.1347, 0.0312, 0.6572], ["Al", 0.4937, 0.939, 0.5747], ["O", 0.786, 0.1539, 0.5914], ["O", 0.3969, 0.8793, 0.9903], ["Al", 0.953, 0.3867, 0.6871], ["Al", 0.696, 0.3523, 0.7926], ["O", 0.3965, 0.3495, 0.4622], ["O", 0.4499, 0.5413, 0.8082], ["O", 0.5496, 0.7994, 0.55], ["O", 0.2724, 0.9713, 0.7757], ["Al", 0.9134, 0.5157, 0.6262], ["O", 0.1268, 0.5726, 0.5739], ["O", 0.0465, 0.4775, 0.6531], ["Ta", 0.0913, 0.8837, 0.6687], ["Al", 0.8058, 0.9113, 0.9094], ["Al", 0.4797, 0.2845, 0.502], ["O", 0.936, 0.0051, 0.5221], ["Al", 0.4029, 0.9243, 0.9382], ["O", 0.3696, 0.2349, 0.5348], ["Ta", 0.431, 0.7096, 0.7831], ["O", 0.4179, 0.8564, 0.6148], ["O", 0.2583, 0.1238, 0.835], ["O", 0.6298, 0.7235, 0.7866], ["O", 0.6769, 0.9619, 0.7498], ["O", 0.3332, 0.8016, 0.9154], ["O", 0.2976, 0.4541, 0.5512], ["O", 0.7007, 0.4703, 0.7562], ["O", 0.3215, 0.5356, 0.9357], ["O", 0.8384, 0.8597, 0.8062], ["O", 0.4015, 0.6054, 0.5143], ["O", 0.1933, 0.6572, 0.9821], ["O", 0.1913, 0.5059, 0.7813], ["Al", 0.5616, 0.2608, 0.7193], ["O", 0.7, 0.6452, 0.7077], ["Al", 0.2858, 0.103, 0.5408], ["Al", 0.6684, 0.9925, 0.6969], ["Al", 0.634, 0.0828, 0.7859], ["O", 0.7623, 0.0495, 0.6578], ["O", 0.2736, 0.6216, 0.6368], ["Al", 0.1743, 0.513, 0.6217], ["Al", 0.6256, 0.7002, 0.6627], ["O", 0.6487, 0.9627, 0.5731], ["O", 0.1535, 0.6864, 0.8947], ["Al", 0.9044, 0.1157, 0.5585], ["O", 0.7271, 0.0402, 0.8963], ["Al", 0.3, 0.4251, 0.8989], ["O", 0.2421, 0.3783, 0.6276], ["Al", 0.5964, 0.7522, 0.9066], ["Al", 0.8613, 0.7828, 0.627], ["O", 0.5365, 0.1565, 0.8513], ["O", 0.7337, 0.7916, 0.8978], ["O", 0.805, 0.381, 0.492], ["Al", 0.8732, 0.1505, 0.6401], ["Al", 0.0738, 0.8121, 0.8826], ["O", 0.8459, 0.3562, 0.807], ["Al", 0.3166, 0.3203, 0.5799], ["O", 0.4591, 0.3762, 0.5949], ["Al", 0.0046, 0.6437, 0.5579], ["Ta", 0.0278, 0.0228, 0.9404], ["O", 0.8672, 0.9458, 0.9586], ["O", 0.5795, 0.1776, 0.4879], ["O", 0.439, 0.762, 0.8394], ["O", 0.9258, 0.6553, 0.6071], ["Al", 0.5054, 0.4808, 0.63], ["O", 0.5881, 0.604, 0.8825], ["O", 0.1842, 0.8418, 0.7114], ["O", 0.9441, 0.2299, 0.5306], ["Al", 0.2562, 0.6739, 0.9327], ["Al", 0.3334, 0.8475, 0.8617], ["O", 0.7886, 0.7959, 0.5214], ["Al", 0.1394, 0.4933, 0.7307], ["O", 0.8382, 0.3258, 0.8986], ["O", 0.4021, 0.2331, 0.678], ["O", 0.5236, 0.0675, 0.6185], ["O", 0.5706, 0.6714, 0.9546], ["Al", 0.4596, 0.1058, 0.6657], ["O", 0.0696, 0.3989, 0.5027], ["Al", 0.5401, 0.2942, 0.8833], ["Al", 0.6952, 0.4831, 0.6913], ["Al", 0.3239, 0.3546, 0.6733], ["Al", 0.9315, 0.7358, 0.8035], ["Ta", 0.8971, 0.0198, 0.8279], ["Al", 0.4877, 0.7289, 0.5069], ["O", 0.9361, 0.569, 0.5194], ["O", 0.7106, 0.1765, 0.9631], ["O", 0.9363, 0.8392, 0.6698], ["Al", 0.3444, 0.6065, 0.687], ["Al", 0.2496, 0.5927, 0.5345], ["O", 0.4114, 0.4753, 0.6722], ["O", 0.0397, 0.7887, 0.5445], ["O", 0.6302, 0.3525, 0.6863], ["O", 0.2573, 0.2761, 0.9072], ["Al", 0.1717, 0.8365, 0.5691], ["O", 0.9001, 0.3831, 0.9827], ["O", 0.2805, 0.7349, 0.5614], ["O", 0.624, 0.9589, 0.8261], ["O", 0.2769, 0.733, 0.7862], ["O", 0.8991, 0.4226, 0.5855], ["O", 0.1904, 0.4831, 0.87], ["O", 0.9247, 0.2496, 0.6741], ["O", 0.493, 0.201, 0.9252], ["O", 0.2384, 0.1824, 0.5885], ["O", 0.2463, 0.3921, 0.7188], ["Ta", 0.9267, 0.3891, 0.528], ["O", 0.1382, 0.8119, 0.6218], ["Al", 0.8057, 0.1754, 0.9164], ["O", 0.9388, 0.9302, 0.8808], ["O", 0.579, 0.1157, 0.6995], ["O", 0.194, 0.62, 0.7111], ["Al", 0.1689, 0.7322, 0.7486], ["O", 0.4116, 0.9796, 0.8646], ["O", 0.4109, 0.0111, 0.5365], ["Al", 0.7128, 0.6208, 0.7611], ["O", 0.0353, 0.7401, 0.767], ["O", 0.4071, 0.832, 0.4799], ["O", 0.7875, 0.0895, 0.7977], ["O", 0.4738, 0.071, 0.7782], ["Al", 0.3519, 0.2047, 0.943], ["O", 0.9316, 0.1564, 0.9474], ["O", 0.2887, 0.3452, 0.8119], ["O", 0.596, 0.6548, 0.4803], ["O", 0.1741, 0.6367, 0.4893], ["Ta", 0.3545, 0.4369, 0.7712], ["Al", 0.1365, 0.0858, 0.606], ["O", 0.6446, 0.2305, 0.7671], ["O", 0.4316, 0.4013, 0.8757], ["O", 0.0721, 0.8596, 0.9386], ["O", 0.7143, 0.7493, 0.6193], ["O", 0.1107, 0.0869, 0.8977], ["O", 0.7643, 0.5327, 0.9499], ["Al", 0.6975, 0.8217, 0.5673], ["O", 0.9885, 0.7139, 0.8532], ["O", 0.8946, 0.1522, 0.8643]]}, "structure_after_r2scan": {"lattice_angstrom": [[11.81, 0.0, 0.0], [0.0, 11.81, 0.0], [0.0, 0.0, 32.055]], "sites_fractional": [["In", 0.0197, 0.0425, 0.4664], ["In", 0.2391, 0.2519, 0.4538], ["In", 0.0187, 0.5257, 0.4598], ["In", 0.2515, 0.7444, 0.4493], ["In", 0.4668, 0.9978, 0.4717], ["In", 0.715, 0.2463, 0.4626], ["In", 0.4971, 0.4941, 0.4542], ["In", 0.7225, 0.7273, 0.4611], ["P", 0.1172, 0.3818, 0.4113], ["P", 0.3637, 0.1091, 0.414], ["P", 0.109, 0.8812, 0.4192], ["P", 0.376, 0.6202, 0.4064], ["P", 0.6198, 0.3703, 0.4077], ["P", 0.8697, 0.1334, 0.4196], ["P", 0.6206, 0.8883, 0.4215], ["P", 0.8693, 0.6271, 0.4158], ["In", 0.9941, 0.2492, 0.3687], ["In", 0.2411, 0.9904, 0.3683], ["In", 0.9946, 0.7505, 0.3692], ["In", 0.248, 0.4948, 0.3656], ["In", 0.4888, 0.2407, 0.3695], ["In", 0.7502, 0.0001, 0.3714], ["In", 0.5062, 0.7587, 0.3699], ["In", 0.7503, 0.4975, 0.3682], ["P", 0.125, 0.125, 0.3224], ["P", 0.375, 0.375, 0.3224], ["P", 0.125, 0.625, 0.3224], ["P", 0.375, 0.875, 0.3224], ["P", 0.625, 0.125, 0.3224], ["P", 0.875, 0.375, 0.3224], ["P", 0.625, 0.625, 0.3224], ["P", 0.875, 0.875, 0.3224], ["In", 0.0, 0.0, 0.2763], ["In", 0.25, 0.25, 0.2763], ["In", 0.0, 0.5, 0.2763], ["In", 0.25, 0.75, 0.2763], ["In", 0.5, 0.0, 0.2763], ["In", 0.75, 0.25, 0.2763], ["In", 0.5, 0.5, 0.2763], ["In", 0.75, 0.75, 0.2763], ["P", 0.125, 0.375, 0.2303], ["P", 0.375, 0.125, 0.2303], ["P", 0.125, 0.875, 0.2303], ["P", 0.375, 0.625, 0.2303], ["P", 0.625, 0.375, 0.2303], ["P", 0.875, 0.125, 0.2303], ["P", 0.625, 0.875, 0.2303], ["P", 0.875, 0.625, 0.2303], ["In", 0.0, 0.25, 0.1842], ["In", 0.25, 0.0, 0.1842], ["In", 0.0, 0.75, 0.1842], ["In", 0.25, 0.5, 0.1842], ["In", 0.5, 0.25, 0.1842], ["In", 0.75, 0.0, 0.1842], ["In", 0.5, 0.75, 0.1842], ["In", 0.75, 0.5, 0.1842], ["P", 0.125, 0.125, 0.1382], ["P", 0.375, 0.375, 0.1382], ["P", 0.125, 0.625, 0.1382], ["P", 0.375, 0.875, 0.1382], ["P", 0.625, 0.125, 0.1382], ["P", 0.875, 0.375, 0.1382], ["P", 0.625, 0.625, 0.1382], ["P", 0.875, 0.875, 0.1382], ["In", 0.0027, 0.9979, 0.0944], ["In", 0.2577, 0.2449, 0.0901], ["In", 0.0067, 0.4983, 0.091], ["In", 0.254, 0.7426, 0.0923], ["In", 0.4998, 0.001, 0.0921], ["In", 0.745, 0.2536, 0.0944], ["In", 0.5033, 0.4969, 0.0932], ["In", 0.7507, 0.7536, 0.0915], ["P", 0.1249, 0.3651, 0.0431], ["P", 0.4037, 0.1406, 0.044], ["P", 0.1385, 0.8845, 0.0504], ["P", 0.375, 0.6097, 0.0462], ["P", 0.6287, 0.3774, 0.0446], ["P", 0.8699, 0.1229, 0.053], ["P", 0.626, 0.8781, 0.0437], ["P", 0.8964, 0.6473, 0.0452], ["In", 0.9788, 0.2443, 0.0038], ["In", 0.2721, 0.0064, 0.0073], ["In", 0.0402, 0.7599, 0.9988], ["In", 0.2663, 0.4715, 0.998], ["In", 0.5346, 0.2659, 0.9841], ["In", 0.7403, 0.0257, 0.0028], ["In", 0.4803, 0.7582, 0.0059], ["In", 0.7811, 0.4974, 0.013], ["O", 0.3095, 0.0557, 0.9424], ["Al", 0.5013, 0.5036, 0.8489], ["Al", 0.9024, 0.3104, 0.8606], ["O", 0.1656, 0.1168, 0.4919], ["Al", 0.6408, 0.0568, 0.6105], ["O", 0.1428, 0.8603, 0.8498], ["O", 0.938, 0.4515, 0.892], ["Al", 0.4223, 0.8469, 0.6738], ["Al", 0.6668, 0.8519, 0.7889], ["O", 0.9614, 0.4341, 0.7335], ["O", 0.8273, 0.8838, 0.589], ["Al", 0.1224, 0.4082, 0.8197], ["Al", 0.3375, 0.7042, 0.6038], ["Al", 0.8797, 0.8723, 0.5388], ["O", 0.4243, 0.588, 0.5881], ["O", 0.8074, 0.4733, 0.6666], ["O", 0.5929, 0.3779, 0.8458], ["O", 0.4219, 0.3169, 0.7429], ["O", 0.5667, 0.4043, 0.937], ["Al", 0.4125, 0.4856, 0.5456], ["Al", 0.1494, 0.191, 0.8672], ["O", 0.9902, 0.4913, 0.816], ["O", 0.3665, 0.5763, 0.7355], ["O", 0.0025, 0.0262, 0.8055], ["O", 0.0521, 0.2855, 0.8438], ["O", 0.4267, 0.6941, 0.6659], ["Al", 0.3749, 0.0621, 0.8309], ["Al", 0.3506, 0.9574, 0.7462], ["Al", 0.8719, 0.4704, 0.7829], ["O", 0.4122, 0.8182, 0.7382], ["Al", 0.6073, 0.5452, 0.9334], ["O", 0.3635, 0.9797, 0.6907], ["O", 0.5732, 0.8587, 0.6759], ["O", 0.5894, 0.5389, 0.6394], ["O", 0.1529, 0.9825, 0.5632], ["Al", 0.8393, 0.4229, 0.9307], ["O", 0.3474, 0.3107, 0.9767], ["Al", 0.5775, 0.9903, 0.8751], ["O", 0.9526, 0.1241, 0.5965], ["Al", 0.1432, 0.9822, 0.8144], ["O", 0.514, 0.414, 0.5155], ["O", 0.8284, 0.6208, 0.7777], ["O", 0.0952, 0.0755, 0.9863], ["Al", 0.0202, 0.5629, 0.8666], ["O", 0.5156, 0.8893, 0.9111], ["O", 0.0863, 0.0261, 0.6509], ["Al", 0.4609, 0.9326, 0.5767], ["O", 0.7462, 0.1471, 0.5912], ["O", 0.3721, 0.8748, 0.9797], ["Al", 0.92, 0.3826, 0.683], ["Al", 0.6771, 0.3378, 0.8014], ["O", 0.3901, 0.3401, 0.4566], ["O", 0.433, 0.5258, 0.8016], ["O", 0.518, 0.7899, 0.5507], ["O", 0.2278, 0.9456, 0.7737], ["Al", 0.8807, 0.5125, 0.6212], ["O", 0.0948, 0.5706, 0.5695], ["O", 0.0114, 0.4721, 0.6474], ["Ta", 0.0598, 0.8767, 0.6657], ["Al", 0.7927, 0.8968, 0.9133], ["Al", 0.4614, 0.2782, 0.5001], ["O", 0.9039, 0.0092, 0.5202], ["Al", 0.3659, 0.916, 0.9256], ["O", 0.3398, 0.2297, 0.5284], ["Ta", 0.4029, 0.6943, 0.7778], ["O", 0.3828, 0.8492, 0.6162], ["O", 0.2278, 0.1056, 0.8323], ["O", 0.6014, 0.7152, 0.7802], ["O", 0.6433, 0.9612, 0.7507], ["O", 0.2925, 0.7757, 0.9107], ["O", 0.2633, 0.4472, 0.5435], ["O", 0.6996, 0.4598, 0.7685], ["O", 0.2741, 0.523, 0.9351], ["O", 0.813, 0.8547, 0.8041], ["O", 0.371, 0.604, 0.5107], ["O", 0.1714, 0.6554, 0.9857], ["O", 0.1712, 0.4927, 0.7772], ["Al", 0.5488, 0.2526, 0.7249], ["O", 0.6567, 0.6184, 0.7051], ["Al", 0.2577, 0.0958, 0.5375], ["Al", 0.6312, 0.9889, 0.6976], ["Al", 0.5909, 0.0691, 0.7936], ["O", 0.7278, 0.0442, 0.6582], ["O", 0.2374, 0.6187, 0.6343], ["Al", 0.1382, 0.5115, 0.6178], ["Al", 0.5889, 0.6903, 0.6603], ["O", 0.6162, 0.9541, 0.5733], ["O", 0.0872, 0.6635, 0.9032], ["Al", 0.8569, 0.124, 0.553], ["O", 0.7179, 0.0243, 0.8954], ["Al", 0.2662, 0.4236, 0.8946], ["O", 0.2056, 0.3783, 0.621], ["Al", 0.5755, 0.7484, 0.9059], ["Al", 0.8311, 0.7776, 0.626], ["O", 0.5147, 0.1093, 0.8478], ["O", 0.7152, 0.7821, 0.9019], ["O", 0.7614, 0.4169, 0.4823], ["Al", 0.8395, 0.1456, 0.6368], ["Al", 0.0326, 0.7979, 0.8833], ["O", 0.8243, 0.3454, 0.8139], ["Al", 0.2808, 0.316, 0.5744], ["O", 0.4225, 0.3714, 0.5893], ["Al", 0.9735, 0.6454, 0.5543], ["Ta", 0.0129, 0.0214, 0.9422], ["O", 0.8527, 0.9385, 0.9611], ["O", 0.5631, 0.171, 0.4888], ["O", 0.4037, 0.7387, 0.8347], ["O", 0.8947, 0.6528, 0.6033], ["Al", 0.4621, 0.4783, 0.624], ["O", 0.5686, 0.6026, 0.8818], ["O", 0.1709, 0.8317, 0.7026], ["O", 0.8362, 0.2348, 0.5195], ["Al", 0.2115, 0.661, 0.9335], ["Al", 0.2884, 0.8144, 0.8567], ["O", 0.759, 0.7943, 0.5221], ["Al", 0.1059, 0.4857, 0.7291], ["O", 0.7834, 0.3074, 0.9025], ["O", 0.3374, 0.2141, 0.6638], ["O", 0.4913, 0.0563, 0.6193], ["O", 0.5493, 0.673, 0.954], ["Al", 0.4217, 0.1007, 0.6651], ["O", 0.0134, 0.3823, 0.5007], ["Al", 0.5204, 0.3256, 0.8929], ["Al", 0.664, 0.4768, 0.6808], ["Al", 0.2828, 0.3449, 0.6674], ["Al", 0.9088, 0.7364, 0.7984], ["Ta", 0.8655, 0.0192, 0.8331], ["Al", 0.4655, 0.7212, 0.5057], ["O", 0.9034, 0.5722, 0.5162], ["O", 0.68, 0.1573, 0.964], ["O", 0.9075, 0.8257, 0.6695], ["Al", 0.3085, 0.5956, 0.6839], ["Al", 0.2197, 0.5906, 0.5312], ["O", 0.3746, 0.4642, 0.6674], ["O", 0.0069, 0.7897, 0.5406], ["O", 0.6151, 0.3469, 0.6931], ["O", 0.2357, 0.2731, 0.9019], ["Al", 0.1381, 0.8348, 0.5656], ["O", 0.8886, 0.3835, 0.9803], ["O", 0.2466, 0.7333, 0.5585], ["O", 0.5945, 0.924, 0.8271], ["O", 0.2485, 0.7167, 0.7824], ["O", 0.85, 0.4227, 0.5812], ["O", 0.1607, 0.4859, 0.8644], ["O", 0.8902, 0.2456, 0.6705], ["O", 0.4741, 0.2077, 0.9202], ["O", 0.2013, 0.1813, 0.5816], ["O", 0.2115, 0.3848, 0.7139], ["Ta", 0.8701, 0.4008, 0.5227], ["O", 0.0991, 0.8081, 0.6175], ["Al", 0.7791, 0.1626, 0.919], ["O", 0.9159, 0.9135, 0.8808], ["O", 0.5414, 0.1167, 0.6995], ["O", 0.1591, 0.6131, 0.7089], ["Al", 0.1437, 0.7345, 0.7439], ["O", 0.3512, 0.9487, 0.8664], ["O", 0.3829, 0.0042, 0.5367], ["Al", 0.6883, 0.6082, 0.7589], ["O", 0.014, 0.7612, 0.7633], ["O", 0.392, 0.8267, 0.4774], ["O", 0.744, 0.0786, 0.8063], ["O", 0.4339, 0.0444, 0.7795], ["Al", 0.3317, 0.2038, 0.9378], ["O", 0.9074, 0.1482, 0.9491], ["O", 0.2658, 0.337, 0.8106], ["O", 0.5767, 0.6476, 0.4805], ["O", 0.1467, 0.6296, 0.4854], ["Ta", 0.3267, 0.4209, 0.7669], ["Al", 0.0985, 0.0866, 0.6004], ["O", 0.612, 0.2223, 0.7743], ["O", 0.4067, 0.4179, 0.8774], ["O", 0.0526, 0.8587, 0.939], ["O", 0.6838, 0.7415, 0.6189], ["O", 0.0877, 0.0823, 0.8971], ["O", 0.7498, 0.534, 0.9476], ["Al", 0.6645, 0.8139, 0.567], ["O", 0.9568, 0.6998, 0.8488], ["O", 0.8787, 0.1526, 0.8672]]}, "definitions": "The barrier for holes is the channel's valence edge less the insulator's, and that for electrons is the insulator's conduction edge less the channel's. By our own rule, the glass's valence edge passes over one filled level for every 20 anions, which in oxides usually puts it 0.2 to 0.7 eV under the highest, and with nitrogen can put it further. Its conduction edge passes over up to as many empty levels that are spread over fewer than ten atoms.", "run_times": ["r²SCAN and HSE06 on the channel's crystal in our DFT code (8 atoms): 28 s on 16 vCPUs (AMD EPYC).", "melt, quench and vibrations of the glass with PET-MAD, 6 runs (120 atoms): 1,662 to 2,682 s each on 4 vCPUs (AMD EPYC).", "r²SCAN relaxation of the glass in our DFT code, 6 runs (120 atoms): 97 to 299 s each on 16 vCPUs (AMD EPYC, Intel Xeon).", "levels of the glass in our DFT code, once with HSE06 and twice with dielectric-dependent PBE0, 6 runs (120 atoms): 149 to 371 s each on 16 vCPUs (AMD EPYC, Intel Xeon).", "melt and quench of the insulator on the channel with PET-MAD, 10 runs (266 atoms): 840 to 1,699 s each on 16 vCPUs (AMD EPYC, Intel Xeon).", "r²SCAN relaxation of the stack in our DFT code, 10 runs (266 atoms): 179 to 318 s each on 16 vCPUs (AMD EPYC, Intel Xeon)."]}